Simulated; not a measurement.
{"material": "amorphous Si₁O₀.₈N₀.₈ on monolayer WSe₂", "family": "amorphous insulators on monolayer channels", "design": {"channel": "WSe2", "host": "Si", "guest": null, "share": 0.2, "nitrogen": 0.5}, "what": "one periodic stack of amorphous Si₁O₀.₈N₀.₈ and monolayer WSe₂, with two interfaces", "formula": "W12H8N48O48Se24Si58", "method": "A stack is periodic, with one perfect trigonal prismatic sheet of 12 formula units between the two faces of a film of the insulator. The film was melted and quenched alone by the learned potential PET-MAD, with every mass set to 25 u, and four hydrogens on each face, which extra anions balance (two H₂O in an oxide). Restraints kept it within 21 Å, the anions apart, and each hydrogen on an anion near its face. That potential, with D3's dispersion, laid the sheet on the film and set the stack's height. Then r²SCAN+rVV10 relaxed its atoms for up to about eight steps at Γ, and r²SCAN at one other k-point lined up the sheet and the film's middle by the potentials at their atoms. The insulator's edges are medians over 5 cells of the glass alone, which PET-MAD quenched and r²SCAN relaxed. They are from PBE0 with 1/ε∞ of exact exchange, in one snapshot of PET-MAD's zero-point and 300 K vibrations. The sheet is cut from the 2H crystal, as r²SCAN+rVV10 relaxes that. Its edges are the free sheet's in HSE06, each moved as spin–orbit coupling moves r²SCAN's. The code is our DFT code, but for the crystal, the spin–orbit shifts and the glass's ε∞, which are VASP's.", "check_against_measurements": {"summary": "This method failed its check, against 20 barriers for holes by photoemission on MoS₂ and WS₂ of one or more layers. A change of insulator was 1.31 eV off (root mean square), where 0.5 was allowed and predicting no change gives 1.28. The values were 1.0 eV off, and the worst, one each of TiO₂ and ZnO, 2.5 eV. Three changes of channel on silica were 0.95 eV off, against 0.57. Six conduction edges by internal photoemission were from 0.4 eV too low to 1.4 eV too high. These figures are from before hydrogen was tethered to the anions in the melt. The channel's gap, which the barrier for electrons subtracts, is unchecked, as are the density, the permittivity and the bonds.", "properties": {}}, "caveats": ["The barriers rest on the dipoles of the film's faces, which the potential and the assumed amount of hydrogen set, and the standard errors leave that out. The potential feels no long-range field, and nothing keeps a film unpolarised. So a stack's barriers are for the film's middle, between faces whose own can differ by 2 eV. An insulator that is grown on a sheet may meet it quite differently, and its screening of the sheet's gap isn't included.", "A stack has a gap if r²SCAN gives it over 0.3 eV at its one k-point. The others are averaged in, and the mean is unsound if they are the majority.", "By our own rule, a cell is partly crystallised if its cations' strongest Bragg peak is over half a perfect crystal's. Glassy ones have 0.15 to 0.4 of it, and some lie between.", "The hybrid's gaps of these glasses can miss those of real films by about 2 eV either way. Silica's is 9.9 eV against a measured 8.9 (Afanas'ev and Stesmans, 2000).", "The quick quench leaves defects in some films, such as molecules of water, or silicon with under four anions."], "against_photoemission": "This very pair wasn't compared. In the check's SiO₂ on multilayer WSe₂, the insulator's conduction edge over the channel's valence edge is 0.41 eV below one group's measured value. Nitrogen moves the valence edge, and this design may miss by another amount.", "this_stack": {"electron_barrier_ev": 2.262, "hole_barrier_ev": 2.403, "r2scan_gap_at_one_k_point_ev": 0.015}, "mean_of_all_stacks": {"electron_barrier_ev": 1.85, "hole_barrier_ev": 2.815, "percent_with_a_gap": 50.0}, "partly_crystallised": false, "strongest_bragg_peak_of_the_cations": 0.208, "closest_pair_across_without_hydrogen": {"atoms": "Se–O", "angstrom": 3.1}, "hydrogens_on_no_anion": 0, "oxygens_with_two_or_more_hydrogens": 0, "silicons_with_under_four_anions": 5, "quench_ps": 14.1, "structure_from_learned_potential": {"lattice_angstrom": [[11.424, 0.0, 0.0], [-5.712, 9.894, 0.0], [0.0, 0.0, 28.702]], "sites_fractional": [["W", 0.1789, 0.6721, 0.0654], ["Se", 0.8456, 0.3393, 0.0081], ["Se", 0.8453, 0.3389, 0.1231], ["W", 0.3452, 0.0053, 0.0657], ["Se", 0.0121, 0.6723, 0.0077], ["Se", 0.0124, 0.6719, 0.1236], ["W", 0.1794, 0.1718, 0.0655], ["Se", 0.8454, 0.8384, 0.0079], ["Se", 0.8458, 0.8391, 0.1242], ["W", 0.3457, 0.5058, 0.0653], ["Se", 0.0128, 0.1712, 0.0081], ["Se", 0.0119, 0.1741, 0.1222], ["W", 0.5118, 0.8385, 0.0659], ["Se", 0.1795, 0.506, 0.0069], ["Se", 0.1788, 0.5052, 0.1231], ["W", 0.5121, 0.3386, 0.0658], ["Se", 0.1788, 0.0049, 0.0076], ["Se", 0.1791, 0.0059, 0.1237], ["W", 0.6789, 0.6721, 0.066], ["Se", 0.346, 0.3387, 0.0075], ["Se", 0.3448, 0.3387, 0.1232], ["W", 0.8449, 0.0046, 0.0659], ["Se", 0.5132, 0.6727, 0.0077], ["Se", 0.5115, 0.6717, 0.1238], ["W", 0.6781, 0.1721, 0.0658], ["Se", 0.3458, 0.8389, 0.0075], ["Se", 0.345, 0.8387, 0.1237], ["W", 0.8452, 0.5058, 0.0657], ["Se", 0.5118, 0.172, 0.0077], ["Se", 0.5115, 0.1718, 0.1238], ["W", 0.0122, 0.8389, 0.0659], ["Se", 0.6787, 0.5055, 0.0077], ["Se", 0.6784, 0.5048, 0.124], ["W", 0.0127, 0.3404, 0.065], ["Se", 0.6793, 0.0055, 0.0082], ["Se", 0.6784, 0.0057, 0.1239], ["O", 0.3507, 0.9039, 0.6435], ["N", 0.7817, 0.17, 0.5663], ["O", 0.6195, 0.515, 0.8115], ["Si", 0.0409, 0.8851, 0.6794], ["O", 0.5927, 0.0232, 0.8057], ["N", 0.9328, 0.9359, 0.6636], ["O", 0.8895, 0.3177, 0.2275], ["O", 0.3461, 0.2678, 0.8187], ["N", 0.5348, 0.8955, 0.5767], ["Si", 0.0206, 0.8578, 0.3334], ["Si", 0.046, 0.8577, 0.7899], ["N", 0.8726, 0.7777, 0.8189], ["Si", 0.9425, 0.4547, 0.4103], ["N", 0.9402, 0.8828, 0.3751], ["Si", 0.938, 0.4323, 0.6565], ["Si", 0.0396, 0.0733, 0.2802], ["Si", 0.8474, 0.9064, 0.4103], ["O", 0.9215, 0.2138, 0.9123], ["O", 0.2522, 0.504, 0.4781], ["O", 0.5924, 0.4949, 0.3727], ["N", 0.8388, 0.506, 0.3881], ["O", 0.5928, 0.4495, 0.5578], ["Si", 0.4671, 0.8629, 0.3044], ["O", 0.5075, 0.6149, 0.4502], ["Si", 0.6778, 0.3582, 0.872], ["N", 0.0648, 0.1136, 0.2221], ["O", 0.4122, 0.5003, 0.8552], ["N", 0.7913, 0.8085, 0.4581], ["O", 0.7652, 0.9671, 0.5196], ["N", 0.01, 0.7955, 0.7313], ["Si", 0.2674, 0.7164, 0.2613], ["O", 0.2102, 0.8221, 0.2571], ["O", 0.5346, 0.3535, 0.8827], ["Si", 0.1234, 0.6106, 0.5737], ["O", 0.1515, 0.5765, 0.2372], ["O", 0.3247, 0.6554, 0.4061], ["Si", 0.7713, 0.1693, 0.8914], ["O", 0.8724, 0.5647, 0.7823], ["O", 0.7292, 0.281, 0.907], ["N", 0.3149, 0.3134, 0.6535], ["Si", 0.4776, 0.4079, 0.8399], ["N", 0.6276, 0.2287, 0.2548], ["N", 0.1543, 0.8195, 0.8174], ["N", 0.0536, 0.4603, 0.5417], ["N", 0.8369, 0.1933, 0.8332], ["Si", 0.68, 0.4568, 0.4081], ["N", 0.0483, 0.2626, 0.3737], ["O", 0.7444, 0.6045, 0.7172], ["O", 0.3744, 0.0434, 0.8644], ["Si", 0.8182, 0.1759, 0.7131], ["N", 0.4375, 0.9954, 0.3097], ["O", 0.4006, 0.8357, 0.853], ["Si", 0.4374, 0.1358, 0.5511], ["Si", 0.8903, 0.6206, 0.7289], ["O", 0.6689, 0.7546, 0.7684], ["O", 0.5721, 0.2932, 0.4046], ["N", 0.0666, 0.5393, 0.3686], ["N", 0.9981, 0.6448, 0.552], ["Si", 0.9085, 0.0981, 0.8013], ["Si", 0.9498, 0.9857, 0.6031], ["Si", 0.2438, 0.9504, 0.628], ["Si", 0.2262, 0.566, 0.6623], ["Si", 0.2414, 0.1745, 0.6249], ["Si", 0.5073, 0.6429, 0.657], ["N", 0.3851, 0.3581, 0.2411], ["N", 0.7639, 0.3814, 0.5266], ["N", 0.4565, 0.2608, 0.3196], ["N", 0.0721, 0.82, 0.6272], ["Si", 0.2992, 0.8948, 0.8414], ["O", 0.926, 0.532, 0.6952], ["N", 0.479, 0.5402, 0.7067], ["O", 0.1859, 0.9276, 0.3396], ["Si", 0.191, 0.1927, 0.7947], ["O", 0.6494, 0.2761, 0.8235], ["O", 0.9703, 0.7024, 0.3211], ["N", 0.3189, 0.2948, 0.3936], ["N", 0.7921, 0.9646, 0.6074], ["O", 0.7977, 0.6524, 0.6039], ["Si", 0.3842, 0.6486, 0.4566], ["Si", 0.9402, 0.5582, 0.3382], ["N", 0.8012, 0.2073, 0.3232], ["Si", 0.7742, 0.9214, 0.6641], ["Si", 0.5032, 0.1599, 0.291], ["N", 0.2094, 0.2779, 0.744], ["O", 0.8169, 0.3829, 0.6198], ["Si", 0.6517, 0.5983, 0.5769], ["N", 0.4713, 0.2406, 0.5065], ["O", 0.3214, 0.0897, 0.2622], ["N", 0.2098, 0.4592, 0.7033], ["O", 0.645, 0.8359, 0.8458], ["O", 0.3949, 0.9867, 0.5298], ["Si", 0.6986, 0.1868, 0.794], ["Si", 0.4673, 0.328, 0.3743], ["N", 0.6542, 0.7648, 0.6784], ["N", 0.3835, 0.6859, 0.6501], ["Si", 0.0128, 0.4442, 0.2559], ["Si", 0.401, 0.8146, 0.6129], ["Si", 0.2133, 0.3086, 0.3592], ["Si", 0.6502, 0.6452, 0.4718], ["Si", 0.9516, 0.7463, 0.5825], ["Si", 0.6407, 0.6602, 0.723], ["N", 0.0969, 0.5492, 0.6315], ["N", 0.9067, 0.0745, 0.3047], ["O", 0.201, 0.0208, 0.6736], ["O", 0.1206, 0.0261, 0.7872], ["Si", 0.0092, 0.2764, 0.8628], ["Si", 0.2738, 0.9478, 0.2937], ["Si", 0.2395, 0.5892, 0.3599], ["O", 0.5681, 0.1999, 0.5874], ["O", 0.9999, 0.4987, 0.4652], ["N", 0.6751, 0.6933, 0.5295], ["Si", 0.3295, 0.2374, 0.2824], ["O", 0.0191, 0.9227, 0.2823], ["N", 0.1159, 0.4416, 0.8658], ["N", 0.8977, 0.4626, 0.2891], ["N", 0.8127, 0.0365, 0.3996], ["Si", 0.9277, 0.4939, 0.5215], ["O", 0.4317, 0.807, 0.248], ["Si", 0.5691, 0.925, 0.8496], ["Si", 0.7686, 0.8502, 0.8093], ["O", 0.019, 0.2666, 0.4683], ["Si", 0.0749, 0.3011, 0.7192], ["N", 0.9418, 0.1713, 0.7489], ["O", 0.5314, 0.5904, 0.6086], ["Si", 0.3252, 0.3924, 0.7027], ["N", 0.3119, 0.716, 0.3189], ["O", 0.6391, 0.0202, 0.8959], ["N", 0.0645, 0.1864, 0.8319], ["O", 0.6186, 0.9113, 0.3249], ["O", 0.7939, 0.5184, 0.868], ["Si", 0.805, 0.8505, 0.5178], ["O", 0.2663, 0.468, 0.3441], ["N", 0.1819, 0.2038, 0.3074], ["N", 0.6742, 0.508, 0.4646], ["N", 0.9515, 0.3015, 0.6811], ["Si", 0.7887, 0.5976, 0.8208], ["Si", 0.7809, 0.2917, 0.2742], ["O", 0.8576, 0.292, 0.4158], ["Si", 0.7086, 0.0057, 0.5673], ["N", 0.2816, 0.7398, 0.5697], ["N", 0.9404, 0.8807, 0.5561], ["Si", 0.9695, 0.2425, 0.3207], ["O", 0.0693, 0.3609, 0.2854], ["N", 0.3042, 0.09, 0.5931], ["O", 0.7398, 0.0232, 0.6924], ["Si", 0.6162, 0.3854, 0.5098], ["Si", 0.7667, 0.0416, 0.3374], ["O", 0.0921, 0.1286, 0.603], ["Si", 0.7295, 0.2757, 0.5767], ["Si", 0.9346, 0.2049, 0.4179], ["N", 0.4323, 0.7897, 0.4836], ["Si", 0.412, 0.8536, 0.5303], ["Si", 0.0963, 0.4206, 0.4899], ["N", 0.7239, 0.2253, 0.7397], ["H", 0.4794, 0.3975, 0.2282], ["H", 0.3201, 0.36, 0.2178], ["H", 0.0126, 0.035, 0.2001], ["H", 0.0474, 0.1892, 0.2131], ["H", 0.3492, 0.1095, 0.855], ["H", 0.2112, 0.4814, 0.8534], ["H", 0.1028, 0.5051, 0.8866], ["H", 0.4766, 0.596, 0.856]]}, "structure_after_r2scan": {"lattice_angstrom": [[11.424, 0.0, 0.0], [-5.712, 9.894, 0.0], [0.0, 0.0, 28.702]], "sites_fractional": [["W", 0.2433, 0.7621, 0.0632], ["Se", 0.9095, 0.428, 0.0051], ["Se", 0.9106, 0.43, 0.1216], ["W", 0.4095, 0.0946, 0.0639], ["Se", 0.0768, 0.7619, 0.0048], ["Se", 0.0764, 0.7616, 0.1214], ["W", 0.2438, 0.2615, 0.0638], ["Se", 0.9099, 0.9289, 0.0049], ["Se", 0.9083, 0.9266, 0.1205], ["W", 0.4101, 0.5952, 0.0629], ["Se", 0.0785, 0.2623, 0.0057], ["Se", 0.0768, 0.2633, 0.1215], ["W", 0.5755, 0.9277, 0.0635], ["Se", 0.243, 0.5953, 0.0048], ["Se", 0.244, 0.5955, 0.1212], ["W", 0.5765, 0.4279, 0.0635], ["Se", 0.2439, 0.0954, 0.0052], ["Se", 0.2427, 0.0942, 0.1221], ["W", 0.7419, 0.7606, 0.0626], ["Se", 0.4098, 0.4274, 0.0051], ["Se", 0.4105, 0.4293, 0.1214], ["W", 0.9102, 0.0956, 0.0634], ["Se", 0.5759, 0.762, 0.0046], ["Se", 0.5763, 0.7611, 0.1214], ["W", 0.7431, 0.2624, 0.064], ["Se", 0.4097, 0.9288, 0.0051], ["Se", 0.4093, 0.9277, 0.122], ["W", 0.91, 0.5953, 0.063], ["Se", 0.5756, 0.2609, 0.0058], ["Se", 0.5763, 0.2616, 0.1223], ["W", 0.0769, 0.9284, 0.0631], ["Se", 0.7424, 0.5938, 0.0047], ["Se", 0.7435, 0.5953, 0.1213], ["W", 0.0767, 0.4291, 0.0632], ["Se", 0.7425, 0.0955, 0.0063], ["Se", 0.7429, 0.0947, 0.1219], ["O", 0.3361, 0.8821, 0.6448], ["N", 0.7654, 0.1504, 0.5666], ["O", 0.6111, 0.4981, 0.8139], ["Si", 0.027, 0.8636, 0.6799], ["O", 0.5871, 0.0025, 0.8075], ["N", 0.9183, 0.9136, 0.6643], ["O", 0.8686, 0.2969, 0.2269], ["O", 0.3392, 0.2517, 0.8208], ["N", 0.5205, 0.8745, 0.5771], ["Si", 0.0008, 0.838, 0.3326], ["Si", 0.039, 0.8404, 0.7912], ["N", 0.8648, 0.7595, 0.8201], ["Si", 0.9243, 0.4361, 0.4096], ["N", 0.9181, 0.8611, 0.3744], ["Si", 0.9245, 0.4129, 0.6574], ["Si", 0.0191, 0.054, 0.2795], ["Si", 0.8278, 0.8865, 0.4099], ["O", 0.9134, 0.1868, 0.914], ["O", 0.233, 0.4821, 0.4753], ["O", 0.572, 0.4752, 0.373], ["N", 0.8201, 0.4872, 0.3877], ["O", 0.5771, 0.4282, 0.558], ["Si", 0.4469, 0.8397, 0.3027], ["O", 0.4904, 0.5939, 0.4506], ["Si", 0.673, 0.3396, 0.8741], ["N", 0.0489, 0.0982, 0.222], ["O", 0.4046, 0.4795, 0.8604], ["N", 0.7737, 0.7895, 0.4585], ["O", 0.7509, 0.9473, 0.5207], ["N", 0.0007, 0.7774, 0.7322], ["Si", 0.2459, 0.6939, 0.26], ["O", 0.1882, 0.7996, 0.2565], ["O", 0.5298, 0.3347, 0.8849], ["Si", 0.108, 0.5909, 0.5735], ["O", 0.129, 0.5549, 0.2355], ["O", 0.3106, 0.64, 0.4051], ["Si", 0.7636, 0.1475, 0.8941], ["O", 0.8611, 0.5453, 0.7829], ["O", 0.7273, 0.2639, 0.9089], ["N", 0.3124, 0.2886, 0.6559], ["Si", 0.4708, 0.3899, 0.8431], ["N", 0.6057, 0.2076, 0.2537], ["N", 0.1456, 0.8003, 0.8182], ["N", 0.0391, 0.4411, 0.5411], ["N", 0.8288, 0.1722, 0.8353], ["Si", 0.662, 0.438, 0.4081], ["N", 0.0286, 0.243, 0.3734], ["O", 0.7344, 0.5889, 0.7178], ["O", 0.3706, 0.0242, 0.8633], ["Si", 0.8071, 0.1577, 0.7153], ["N", 0.417, 0.9719, 0.3085], ["O", 0.3928, 0.8152, 0.8542], ["Si", 0.422, 0.1151, 0.552], ["Si", 0.879, 0.6027, 0.7299], ["O", 0.6614, 0.7398, 0.7688], ["O", 0.5534, 0.2741, 0.4047], ["N", 0.0483, 0.5206, 0.3682], ["N", 0.9824, 0.625, 0.5518], ["Si", 0.9002, 0.0791, 0.8031], ["Si", 0.9375, 0.9672, 0.6041], ["Si", 0.228, 0.925, 0.6271], ["Si", 0.2123, 0.5426, 0.6607], ["Si", 0.2289, 0.1472, 0.6289], ["Si", 0.4941, 0.6231, 0.658], ["N", 0.3658, 0.3361, 0.2401], ["N", 0.7487, 0.361, 0.5267], ["N", 0.4373, 0.2397, 0.3189], ["N", 0.0567, 0.797, 0.6278], ["Si", 0.2912, 0.8739, 0.842], ["O", 0.9134, 0.5142, 0.6955], ["N", 0.4677, 0.5228, 0.708], ["O", 0.166, 0.907, 0.3393], ["Si", 0.1845, 0.1755, 0.7963], ["O", 0.6427, 0.256, 0.8262], ["O", 0.9505, 0.6824, 0.3202], ["N", 0.3002, 0.2727, 0.3921], ["N", 0.7816, 0.9517, 0.6089], ["O", 0.782, 0.6304, 0.6044], ["Si", 0.3665, 0.6273, 0.4555], ["Si", 0.9205, 0.5385, 0.3375], ["N", 0.7785, 0.1854, 0.3223], ["Si", 0.762, 0.9039, 0.6653], ["Si", 0.4809, 0.1355, 0.2897], ["N", 0.1997, 0.2621, 0.7462], ["O", 0.8024, 0.3624, 0.6207], ["Si", 0.6363, 0.5774, 0.5776], ["N", 0.4543, 0.2226, 0.5073], ["O", 0.3029, 0.0689, 0.2623], ["N", 0.1988, 0.4329, 0.6997], ["O", 0.6384, 0.8162, 0.8476], ["O", 0.3885, 0.9713, 0.5286], ["Si", 0.6906, 0.1666, 0.7963], ["Si", 0.4517, 0.3087, 0.3729], ["N", 0.641, 0.7468, 0.6786], ["N", 0.3694, 0.6646, 0.6499], ["Si", 0.9912, 0.4234, 0.2553], ["Si", 0.3863, 0.7937, 0.6136], ["Si", 0.1919, 0.2884, 0.3579], ["Si", 0.634, 0.6267, 0.4724], ["Si", 0.9356, 0.7256, 0.583], ["Si", 0.6296, 0.6434, 0.7236], ["N", 0.082, 0.5285, 0.6313], ["N", 0.8871, 0.0553, 0.3043], ["O", 0.1874, 0.0018, 0.6723], ["O", 0.1133, 0.0089, 0.7879], ["Si", 0.0021, 0.2555, 0.8655], ["Si", 0.2527, 0.9248, 0.2932], ["Si", 0.2215, 0.5707, 0.3596], ["O", 0.554, 0.1815, 0.5874], ["O", 0.9817, 0.4791, 0.4648], ["N", 0.6605, 0.6733, 0.5303], ["Si", 0.3096, 0.2166, 0.2815], ["O", 0.0003, 0.904, 0.2816], ["N", 0.1053, 0.42, 0.8721], ["N", 0.876, 0.4413, 0.2887], ["N", 0.793, 0.0165, 0.399], ["Si", 0.9133, 0.4749, 0.5209], ["O", 0.4098, 0.7846, 0.2464], ["Si", 0.5608, 0.9044, 0.8516], ["Si", 0.7606, 0.8311, 0.8106], ["O", 0.9992, 0.2452, 0.4678], ["Si", 0.0644, 0.2814, 0.72], ["N", 0.932, 0.1526, 0.7504], ["O", 0.5164, 0.5689, 0.6096], ["Si", 0.3161, 0.3706, 0.7034], ["N", 0.2915, 0.693, 0.3174], ["O", 0.6301, 0.9993, 0.8979], ["N", 0.0565, 0.1679, 0.833], ["O", 0.5989, 0.8882, 0.323], ["O", 0.7882, 0.4998, 0.8692], ["Si", 0.7904, 0.8307, 0.5183], ["O", 0.2507, 0.4492, 0.3454], ["N", 0.1631, 0.1835, 0.3077], ["N", 0.658, 0.4888, 0.4649], ["N", 0.9387, 0.2843, 0.6831], ["Si", 0.7807, 0.5792, 0.8225], ["Si", 0.7593, 0.2702, 0.2733], ["O", 0.8386, 0.2733, 0.4153], ["Si", 0.6944, 0.9854, 0.5681], ["N", 0.2664, 0.7225, 0.5701], ["N", 0.9249, 0.8607, 0.5573], ["Si", 0.9478, 0.2231, 0.3205], ["O", 0.0496, 0.343, 0.2859], ["N", 0.2896, 0.0659, 0.5931], ["O", 0.7294, 0.0047, 0.6946], ["Si", 0.6028, 0.3676, 0.5099], ["Si", 0.7457, 0.0203, 0.3363], ["O", 0.0813, 0.1084, 0.606], ["Si", 0.7157, 0.2584, 0.5775], ["Si", 0.9138, 0.1847, 0.4173], ["N", 0.4137, 0.7664, 0.484], ["Si", 0.398, 0.8339, 0.5306], ["Si", 0.0786, 0.3988, 0.4892], ["N", 0.7117, 0.2051, 0.7421], ["H", 0.4621, 0.3803, 0.2287], ["H", 0.3022, 0.3408, 0.2169], ["H", 0.0008, 0.0208, 0.1992], ["H", 0.0337, 0.1749, 0.2123], ["H", 0.3454, 0.0908, 0.8549], ["H", 0.1962, 0.4703, 0.8563], ["H", 0.0901, 0.4757, 0.8961], ["H", 0.4673, 0.575, 0.8637]]}, "definitions": "The barrier for holes is the channel's valence edge less the insulator's, and that for electrons is the insulator's conduction edge less the channel's. By our own rule, the glass's valence edge passes over one filled level for every 20 anions, which in oxides usually puts it 0.2 to 0.7 eV under the highest, and with nitrogen can put it further. Its conduction edge passes over up to as many empty levels that are spread over fewer than ten atoms.", "run_times": ["r²SCAN and HSE06 on the channel in our DFT code, 2 runs (3 to 12 atoms): 24 to 45 s each on 16 vCPUs (AMD EPYC, Intel Xeon).", "melt, quench and vibrations of the glass with PET-MAD, 6 runs (125 atoms): 1,807 to 3,124 s each on 4 vCPUs (AMD EPYC).", "r²SCAN relaxation of the glass in our DFT code, 5 runs (125 atoms): 89 to 434 s each on 16 vCPUs (AMD EPYC).", "levels of the glass in our DFT code, once with HSE06 and twice with dielectric-dependent PBE0, 5 runs (125 atoms): 281 to 481 s each on 16 vCPUs (AMD EPYC, Intel Xeon).", "r²SCAN relaxation of the glass in our DFT code, with no result: 279 s on 16 vCPUs (AMD EPYC).", "melt and quench of the film with PET-MAD, 16 runs (162 atoms): 1,185 to 2,936 s each on 4 vCPUs (AMD EPYC, Intel Xeon).", "relaxation of the sheet on the film with PET-MAD and D3, 16 runs (198 atoms): 242 to 964 s each on 4 vCPUs (AMD EPYC, Intel Xeon).", "r²SCAN+rVV10 relaxation of the stack in our DFT code, 16 runs (198 atoms): 96 to 207 s each on 16 vCPUs (AMD EPYC, Intel Xeon)."]}